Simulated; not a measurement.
{"formula": "C18H20N4O4", "space_group": "P1", "property": "effective masses", "method": {"name": "r²SCAN+rVV10 without spin–orbit coupling or phonons, as the bare bands' conductivity masses, averaged over each edge's carriers at 300 K", "program": "The DFT code and BoltzTraP2 26.3.1"}, "notes": ["A carrier's mass is the harmonic mean over directions.", "The distance to the next band is the least at one k-point, among the states within 0.1 eV of the edge.", "A density-of-states mass gives the effective density of states at 300 K, and can lie under the conductivity mass where a band isn't parabolic.", "Values are capped at 50 mₑ. A heavier mass is only rough, and the interpolation's noise can make it far too light.", "Coordinates of k are in the reciprocal axes of the conventional cell.", "The remaining notes are on the crystal's structure and ground state.", "In a crystal of molecules, the gap in r²SCAN+rVV10 was typically 35 to 45% narrower than by G₀W₀ in our tests."], "structure": {"cell": {"a": 5.161, "b": 7.648, "c": 10.388, "alpha": 81.66, "beta": 81.84, "gamma": 89.24}, "sites": [["C", "1a", 0, 0, 0], ["C", "1a", 0.0248, 0.9344, 0.2693], ["C", "1a", 0.2009, 0.0764, 0.0506], ["C", "1a", 0.2124, 0.0448, 0.1835], ["C", "1a", 0.2349, 0.9502, 0.4686], ["C", "1a", 0.2306, 0.8266, 0.5981], ["C", "1a", 0.3129, 0.5662, 0.0753], ["C", "1a", 0.3722, 0.4313, 0.2994], ["C", "1a", 0.3934, 0.6037, 0.941], ["C", "1a", 0.4684, 0.4633, 0.1559], ["C", "1a", 0.4864, 0.3775, 0.5225], ["C", "1a", 0.4904, 0.5648, 0.557], ["C", "1a", 0.6283, 0.5363, 0.8858], ["C", "1a", 0.6745, 0.2584, 0.5926], ["C", "1a", 0.7032, 0.3946, 0.1003], ["C", "1a", 0.7809, 0.4303, 0.9654], ["C", "1a", 0.8123, 0.8901, 0.0826], ["C", "1a", 0.8248, 0.8577, 0.2148], ["H", "1a", 0.0451, 0.8398, 0.6607], ["H", "1a", 0.095, 0.5792, 0.5648], ["H", "1a", 0.1308, 0.6174, 0.1198], ["H", "1a", 0.2087, 0.0859, 0.4898], ["H", "1a", 0.2731, 0.6861, 0.8795], ["H", "1a", 0.2877, 0.325, 0.5478], ["H", "1a", 0.3456, 0.1602, -0.0149], ["H", "1a", 0.368, 0.1043, 0.2222], ["H", "1a", 0.3892, 0.8625, 0.6485], ["H", "1a", 0.4253, 0.9436, 0.4078], ["H", "1a", 0.6192, 0.2464, 0.6986], ["H", "1a", 0.6935, 0.5675, 0.7812], ["H", "1a", 0.6605, 0.831, 0.0409], ["H", "1a", 0.6712, 0.1262, 0.565], ["H", "1a", 0.6831, 0.7696, 0.279], ["H", "1a", 0.7495, 0.4086, 0.3446], ["H", "1a", 0.8253, 0.3121, 0.1608], ["H", "1a", 0.8734, 0.3104, 0.5666], ["H", "1a", 0.89, 0.8149, 0.453], ["H", "1a", 0.9629, 0.3772, 0.922], ["O", "1a", 0.1368, 0.4403, 0.3426], ["O", "1a", 0.1449, 0.1335, 0.7894], ["O", "1a", 0.7009, 0.6397, 0.5603], ["O", "1a", 0.8008, 0.9632, 0.8221], ["N", "1a", 0.0291, 0.8997, 0.3998], ["N", "1a", 0.2587, 0.6425, 0.5784], ["N", "1a", 0.5557, 0.3923, 0.3801], ["N", "1a", 0.9812, 0.0343, 0.8629]], "relaxed_in": "r²SCAN+rVV10", "starting_structure": "a measured one from the Crystallography Open Database"}, "values": {"electron_mass_mₑ": 9.4, "electron_masses_by_direction_mₑ": {"at 2° from a": 3.5, "at 9° from the normal to the ab plane": 30, "normal to the ac plane": "over 50"}, "electron_density_of_states_mass_mₑ": 8.8, "effective_density_of_conduction_states_at_300_K_per_cm3": 6.5e+20, "conduction_bottom_at": "zone-boundary point k = (0.5, 0, 0)", "distance_to_the_next_conduction_band_eV": 0.88, "hole_mass_mₑ": 15, "hole_masses_by_direction_mₑ": {"along a": 5.7, "at 11° from [011]": "over 50", "at 24° from the normal to the ac plane": "over 50"}, "hole_density_of_states_mass_mₑ": 10, "effective_density_of_valence_states_at_300_K_per_cm3": 8e+20, "valence_top_at": "Γ", "distance_to_the_next_valence_band_eV": 0.85}, "ground_state": {"method": "r²SCAN+rVV10", "program": "dft", "energy_above_hull_meV_per_atom": 228, "magnetic_order": "none"}, "notes_on_the_results": {"notes": ["Electrons, whose edge lies at the zone-boundary point k = (0.5, 0, 0): 3.52 mₑ at 2° from a, 29.5 at 9° from the normal to the ab plane and 630 normal to the ac plane, with a harmonic mean of 9.40. Their density-of-states mass, with all bands and valleys, is 8.75 mₑ. At the edge's own wavevector, the next band lies 0.95 eV higher. Among the states within 0.1 eV of the edge, that vertical distance falls to about 0.88 eV.", "Holes, whose edge lies at Γ: 5.73 mₑ along a, 70 at 11° from [011] and 100 at 24° from the normal to the ac plane, with a harmonic mean of 15.1. Their density-of-states mass, with all bands and valleys, is 10.1 mₑ. At the edge's own wavevector, the next band lies 0.89 eV lower. Among the states within 0.1 eV of the edge, that vertical distance falls to about 0.85 eV.", "The remaining notes are on the crystal's structure and ground state.", "Its volume ends 6% smaller than in the measured structure from which it began. The calculation leaves out thermal and zero-point expansion."], "on_the_method": {"known_error": "We have no test on crystals of molecules or on bands as narrow as its electrons' and holes', whose masses depend strongly on the functional, and whose real carriers often hop as small polarons."}}, "run_times": {"this_property": ["r²SCAN+rVV10 single point with band energies, 4 runs (46 atoms, 24 k-points): from 16 s (bands at 74 k-points) to 44 s (bands at 320 k-points) on 16 vCPUs, summing to 2.1 min.", "BoltzTraP2, band interpolation and Boltzmann transport (46 atoms, 2 bands, 235 irreducible k-points): 2 s on 4 vCPUs (AMD EPYC).", "Together these used 34 vCPU-minutes."]}}